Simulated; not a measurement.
{"formula": "Rb4CaNp3O12", "space_group": "Im-3m", "property": "relaxed structure and formation energy", "method": {"name": "r²SCAN+U (U = 1 eV on Np)", "program": "dft", "known_error": "On 18 oxides and halides of Np and Pu in our tests, each left out of the fit of its elements' energies, it missed measured formation enthalpies by 0.04 eV per atom on average, but, partly against estimated enthalpies, it put some halides 0.05 to 0.27 too low."}, "notes": ["A learned potential took the relaxation's first steps, and DFT finished it. No distortion of lower symmetry was looked for, except any that an order of spins or orbitals brings, so the crystal may be unstable against one.", "The values with spin–orbit coupling rest on a further run, with no atom moved and the spins started along c. All the others leave it out.", "The hull is built from a list of measured and predicted phases of these elements, in the same method. Most of those were relaxed by a learned potential and then loosely by DFT, which in a few left the potential's cell as it was.", "The energies of the metals with a U, and of O₂, F₂ and Cl₂, each have a shift that is fitted to measured formation enthalpies.", "A label such as O1 counts that element's sites, in the structure's order.", "The formation energy is relative to bcc Rb, fcc Ca, Np's fitted energy and O₂'s fitted energy.", "Our list of phases has no other structure of this formula, so none was compared.", "The moments on neptunium are the spins alone, without the orbital moment, which opposes the spin and is usually as large or larger. The real moments on neptunium, and their order, may be quite different, or they may vanish.", "Neptunium has no stable isotope, so this crystal is radioactive.", "The formation energy isn't corrected for spin–orbit coupling.", "In our tests on NpO₂ and PuO₂, the gap in r²SCAN+U was 0.9 to 1.4 eV too narrow (against the measured gaps in McCleskey et al., J. Appl. Phys. 113, 013515, 2013).", "With spin–orbit coupling a gap in r²SCAN+U is usually too narrow, so it needn't be nearer the real one than the gap without.", "r²SCAN+U can choose the wrong magnetic order, or give one to a crystal that really has none."], "caution": "Some of these results are doubtful; see the notes after them.", "structure": {"cell": {"a": 8.621}, "sites": [["Rb", "8c", 0.25, 0.25, 0.25], ["Ca", "2a", 0, 0, 0], ["Np", "6b", 0, 0.5, 0.5], ["O", "12d", 0.25, 0, 0.5], ["O", "12e", 0.2763, 0, 0]], "relaxed_in": "r²SCAN+U (U = 1 eV on Np)", "before_relaxation": {"source": "a calculated one from the Alexandria database", "space_group": "Im-3m", "cell": {"a": 8.701}, "sites": [["Rb", "8c", 0.25, 0.25, 0.25], ["Ca", "2a", 0, 0, 0], ["Np", "6b", 0, 0.5, 0.5], ["O", "12d", 0.25, 0, 0.5], ["O", "12e", 0.2761, 0, 0]]}}, "values": {"formation_energy_eV_per_atom": -2.843, "energy_above_hull_meV_per_atom": 0, "band_gap_eV": 2.41, "density_g_per_cm3": 6.66, "volume_Å3_per_atom": 16.02, "magnetic_order": "antiferromagnetic", "kind_of_order_is_decided_in_this_method": true, "net_moment_μB_per_formula_unit": 0.0, "band_gap_with_spin_orbit_eV": 1.55, "dimensions_of_bonding": 3, "is_polar": false, "nearest_neighbours_Å": {"Np–O": 1.93, "Ca–O": 2.38, "Rb–O": 3.05}, "neighbours": {"Rb": "12 O (6 at 3.05 and 6 at 3.06 Å) [RbO₁₂ cuboctahedron]", "Ca": "6 O at 2.38 Å [CaO₆ octahedron]", "Np": "6 O (2 at 1.93 and 4 at 2.16 Å) [NpO₆ octahedron, uneven bonds]", "O1": "2 Np at 2.16 Å (180° apart) and 4 Rb at 3.05 Å", "O2": "1 Np at 1.93 Å, 1 Ca at 2.38 Å and 4 Rb at 3.06 Å"}, "shortest_distances_of_other_pairs_Å": {"Rb–Ca": 3.73, "Rb–Np": 3.73}, "lowest_mixture_of_other_formulas": [{"formula": "Rb2NpO4", "space_group": "I4/mmm", "share_of_atoms": 0.467, "formation_energy_eV_per_atom": -2.655, "structure_is_from": "the Materials Project"}, {"formula": "Rb2Np2O7", "space_group": "Imma", "share_of_atoms": 0.367, "formation_energy_eV_per_atom": -2.801, "structure_is_by_analogy": true}, {"formula": "Ca3NpO6", "space_group": "R-3", "share_of_atoms": 0.167, "formation_energy_eV_per_atom": -3.321, "structure_is_by_analogy": true}], "energy_above_that_mixture_meV_per_atom": -23}, "notes_on_the_results": {"notes": ["Through its 6 O, Ca shares corners with 6 Np. Through its 6 O, Np shares corners with 2 Ca and 4 Np (Np–O–Np 180°). That count leaves out Rb.", "The relaxed crystal is itself among the listed phases, one from Alexandria.", "Occupations of the f shells' natural orbitals, out of 1 for each spin, with U = 1 eV on Np: Np, majority 1.00, 0.48, 0.30 × 2, 0.16 × 2, 0.10 and minority 0.39, 0.21 × 2, 0.14 × 2, 0.10, 0.00. These 5f orbitals are found without spin–orbit coupling, which would mix them, so the real states are combinations of them.", "The electrons with a U may settle in several states, and this is the lowest that a search found in this cell.", "Whether the band gap is direct is left open, since the calculated cell, of 40 atoms, is nearly 8 copies of a smaller one, whose bands it folds together.", "Its band edges weren't searched for again with spin–orbit coupling, so its gap with that may be too wide."]}, "run_times": {"relaxation_and_ground_state": ["The learned potential PET-OMat, first guess at the structure, which DFT may not use (20 atoms): 8 s on 4 vCPUs (AMD EPYC).", "r²SCAN+U single point, 12 runs: from 11 s (20 atoms, 3×3×3 k-mesh, light settings) to 1.8 min (20 atoms, 108 k-points, spin-polarised) on 4 vCPUs (Intel Xeon), summing to 11 min.", "r²SCAN+U single point, 2 runs (spin-polarised): 22 s (20 atoms, 3×3×3 k-mesh) and 24 s (40 atoms, 54 k-points) on 16 vCPUs.", "r²SCAN+U search for the lowest filling of the orbitals, 2 runs (spin-polarised, light settings): 38 s (40 atoms, 4 k-points) and 2.5 min (20 atoms, 2×2×2 k-mesh) on 4 vCPUs (Intel Xeon).", "r²SCAN+U relaxation (20 atoms, 3×3×3 k-mesh, spin-polarised, 4 steps): 90 s on 4 vCPUs (Intel Xeon).", "r²SCAN+U single point with band energies, 3 runs (40 atoms, spin-polarised): from 62 s (3×3×3 k-mesh, bands at 9 k-points) to 1.8 min (54 k-points, bands at 27 k-points) on 16 vCPUs (Intel Xeon), summing to 4.4 min.", "r²SCAN+U+SOC single point with band energies (40 atoms, 3×3×3 k-mesh, bands at 9 k-points): 14 min on 16 vCPUs (Intel Xeon).", "Together these used 6.1 vCPU-hours."]}}